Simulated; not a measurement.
{"formula": "Ta3Nb4Co6", "space_group": "R-3m", "property": "magnetic ground state among collinear orders", "method": {"name": "r²SCAN", "program": "dft", "known_error": "On metals of V to Ni other than oxides and halides in our tests, it told rightly whether a magnet has a net moment or is an antiferromagnet in 82 of 96, made strong magnets' net moments 14% too large on average, and gave moments to 13 of 22 that have no magnetic order. Its competing phases and elements may have used any of our builds. Put on one zero, their energies agreed within 0.13 meV per atom in nine of ten, but about one magnetic run in fifty ended in another state."}, "notes": ["The moments are spins alone, and a site's is that within a sphere whose radius is about 0.4 of its atom's shortest bond.", "A label such as Nb1 counts that element's sites, in the structure's order.", "The values with spin–orbit coupling rest on a further run, with no atom moved and the spins started along c. All the others leave it out.", "r²SCAN puts the magnetic metals Cr, Fe and Co too low in energy beside many of their compounds, so one that has been made can seem unstable, most of all where that element is among its competing phases.", "Plain r²SCAN's moments in the antiferromagnetic metals that we tested were about right where the measured ones are large, but 1 to 2 μB too high where those are about 2 μB or less. Plain r²SCAN also gives moments, small or large, to many metals that have no magnetic order."], "caution": "Some of these results are doubtful; see the notes after them.", "values": {"magnetic_order": "antiferromagnetic", "kind_of_order_is_decided_in_this_method": false, "net_moment_μB_per_formula_unit": 0.0, "site_moments_μB": {"Nb1": [0.04, -0.04], "Nb2": [0.05, -0.05], "Co": [1.05, -1.05, 0.88, -0.88]}, "with_spin_orbit": {"sizes_of_spin_moments_μB": {"Co": {"from": 0.86, "to": 1.05}}}, "without_it_on_the_same_k_points": {"sizes_of_spin_moments_μB": {"Co": {"from": 0.87, "to": 1.06}}}, "list_of_orders": [{"order": "spins opposed in 2/3 of the Co–Co pairs at 2.42 Å, 2/3 at 2.54 Å, 2/3 at 4.29 Å, 2/3 at 4.33 Å and 1/3 at 4.53 Å (0.5 μB on Co)", "energy_meV_per_magnetic_atom": -2.0}, {"order": "spins opposed in 2/3 of the Co–Co pairs at 2.42 Å, 2/3 at 2.54 Å, 2/3 at 4.29 Å, 2/3 at 4.33 Å and none at 4.53 Å (0.4 to 0.6 μB on Co)", "energy_meV_per_magnetic_atom": -1.9}, {"order": "spins opposed in 2/3 of the Co–Co pairs at 2.42 Å, 2/3 at 2.54 Å, 2/3 at 4.29 Å, 1/3 at 4.33 Å and 2/3 at 4.53 Å (0.5 μB on Co)", "energy_meV_per_magnetic_atom": -1.8}, {"order": "spins opposed in 2/3 of the Co–Co pairs at 2.42 Å, none at 2.54 Å, 2/3 at 4.29 Å, none at 4.33 Å and 2/3 at 4.53 Å (0.5 μB on Co)", "energy_meV_per_magnetic_atom": -1.7}, {"order": "the ground state's order (spins opposed in 2/3 of the Co–Co pairs at 2.42 Å, 2/3 at 2.54 Å, 2/3 at 4.29 Å, 1/3 at 4.33 Å and all at 4.53 Å)", "energy_meV_per_magnetic_atom": -1.5}, {"order": "no moments", "energy_meV_per_magnetic_atom": 0}]}, "structure": {"cell": {"a": 4.967, "c": 26.081}, "sites": [["Ta", "3a", 0, 0, 0], ["Ta", "6c", 0, 0, 0.1658], ["Nb", "6c", 0, 0, 0.3464], ["Nb", "6c", 0, 0, 0.4508], ["Co", "18h", 0.1628, 0.8372, 0.7456]], "relaxed_in": "r²SCAN", "starting_structure": "a calculated one from the Open Quantum Materials Database"}, "ground_state": {"method": "r²SCAN", "program": "dft", "energy_above_hull_meV_per_atom": 34}, "notes_on_the_results": {"notes": ["By their coarse meshes of k-points, the list's energies can be several meV off.", "The magnetic order is undecided, since the lowest states are too close to rank with confidence. One of them has a net moment of 0.5 μB per formula unit, and the values are for another. Spins are opposed in 2/3 of the Co–Co pairs at 2.42 Å and in 2/3 at 2.54 Å.", "This is the lowest state found from 13 collinear starts. The list's distances and energies, per Co, are from rougher runs with fewer k-points, on the structure relaxed from parallel spins. With the two compared states relaxed and with the full k-points, this state lies 6.1 meV per Co below the state without moments. The order that is lowest in the list has no final run to set against this one, so the pattern of the opposed spins is in doubt.", "In its magnetic order, a distortion strains the crystal by up to 1.4%, which is averaged out in the structure that is given."]}}